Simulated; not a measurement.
{"formula": "Ni2SiP", "space_group": "Pmmn", "property": "Bader charges", "method": {"name": "r²SCAN, with Bader's analysis of the density", "program": "our DFT code", "known_error": "In our tests on over 100 crystals, our DFT code's and VASP's mean charges of an element differed by 0.01 e in the median, and by about 0.3 e at most, in perchlorates, where our DFT code's match a calculation with all the electrons."}, "notes": ["A Bader charge is not an oxidation state: in a salt it's usually smaller, and in an alloy it also counts how the atoms share the space.", "Our own script averages the atoms' charges, and gives any maximum of the density on a bond between two like atoms of a non-metal or metalloid to those atoms.", "Electrons between the atoms, as in an electride, count as an atom's unless the density has a maximum there."], "caution": "The crystal's structure or ground state is in some doubt; see the notes after the results.", "structure": {"origin_choice": 2, "cell": {"a": 3.465, "b": 4.799, "c": 5.951}, "sites": [["Ni", "4e", 0.25, 0.5007, 0.2373], ["Si", "2a", 0.25, 0.25, 0.5785], ["P", "2b", 0.25, 0.75, 0.9077]], "relaxed_in": "r²SCAN", "starting_structure": "a guess, made by putting other elements into another crystal's structure, and relaxing or resizing it with learned potentials"}, "values": {"mean_charges_e": {"Ni": -0.13, "Si": 0.52, "P": -0.25}, "mean_basin_volumes_Å3": {"Ni": 11.0, "Si": 13.0, "P": 14.5}}, "ground_state": {"method": "r²SCAN", "program": "our DFT code", "energy_above_hull_meV_per_atom": 59, "magnetic_order": "none"}, "notes_on_the_results": {"notes": ["The remaining notes are on the crystal's structure and ground state.", "Another structure of this formula, one from the Materials Project in space group Pbca, lies 36 meV per atom below the crystal."]}, "run_times": {"this_property": ["Our DFT code, r²SCAN single point with Bader charges (8 atoms, 840 k-points): 63 s on 4 vCPUs (Intel Xeon)."]}}